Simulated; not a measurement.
{"formula": "Pd2AlSn4", "space_group": "R-3m", "property": "optical response and colour of a metal", "method": {"name": "r²SCAN", "program": "dft", "known_error": "In our tests on 21 metals, its reflectance near 633 nm missed the measured one by 4 percentage points in the median, but by 19 to 28 in copper, TiN and AuAl₂, and in an earlier test by 38 in VN."}, "notes": ["The spectrum is that of independent particles, without local fields or spin–orbit coupling. The free electrons' damping isn't calculated, but taken as 0.1 eV. The transitions between bands are smeared by 0.1 eV, and their lifetimes, which would smooth peaks and dips, are left out.", "A reflectance is a flat surface's at normal incidence, and the colour is that of its mirror reflection in daylight. They and ε are means over polarisations. The film is free-standing and has that mean ε, and the sunlight is AM1.5G. The sphere is far smaller than the wavelength, and a value for a range is a mean over photon energy. The dip is the lowest clear local minimum from 390 to 750 nm, and its place is only rough.", "The lowest plasmon is taken as the first energy at which ε₁ rises through zero with an ε₂ under 2, or under 5 if that zero is sharp. The strongest peak of energy loss can lie far higher. Over 8 eV ε₁ often grazes zero, so the plasmon can be many eV wide, and another zero could have counted. Its energy hasn't been tested against measurement.", "The remaining notes are on the crystal's structure and ground state.", "r²SCAN puts grey tin, the reference for Sn, about 0.1 eV per atom too far below white tin, the metal (against the real difference in Mehl et al., arXiv:2010.07168). So a metal's formation energy can be about 0.1 eV too high for each Sn atom, as our fit to measured intermetallics also finds, with a wide scatter. That changes its energy above the hull only where elemental Sn is a competing phase."], "structure": {"cell": {"a": 4.483, "c": 26.512}, "sites": [["Pd", "6c", 0, 0, 0.0954], ["Al", "3a", 0, 0, 0], ["Sn", "6c", 0, 0, 0.202], ["Sn", "6c", 0, 0, 0.3855]], "relaxed_in": "r²SCAN", "starting_structure": "a calculated one from the Alexandria database"}, "values": {"unscreened_plasma_energy_of_free_electrons_eV": 5.43, "least_unscreened_plasma_energy_over_polarisations_eV": 5.08, "polarisation_of_plasmon_and_onset": "none, as they are those of the mean ε", "lowest_plasmon_eV": 13.95, "interband_onset_eV": null, "reflectance_percent": {"450 nm": 68, "550 nm": 71, "633 nm": 68, "650 nm": 66}, "permittivity_at_633_nm": {"ε1": -9.7, "ε2": 35}, "dip_in_reflectance": {"wavelength_nm": 720, "reflectance_percent": 64}, "interband_ε2": {"0.5 eV": 75, "0.75 eV": 82, "1 eV": 45, "1.25 eV": 35, "1.5 eV": 30, "2 eV": 35, "3 eV": 12, "5 eV": 5.9}, "plasmonic_quality_−ε1/ε2_at_633_nm": 0.27, "colour_CIELAB": {"L*": 87, "a*": -1, "b*": 1, "C*": 2}, "sunlight_absorbed_by_an_opaque_piece_percent": 30, "daylight_through_a_10_nm_film_percent": 14, "width_of_hyperbolic_range_eV": 0.0, "absorption_of_a_small_sphere_in_water_um2_per_um3": {"400 to 700 nm": 11, "700 to 1350 nm": 3.8}, "mean_interband_ε2_from_800_to_2500_nm": 53}, "ground_state": {"method": "r²SCAN", "program": "dft", "energy_above_hull_meV_per_atom": 100, "magnetic_order": "none"}, "notes_on_the_results": {"notes": ["The free electrons' plasma energy is 5.43 eV (5.6 across c and 5.1 along c). With the transitions between bands, the lowest plasmon lies at 13.95 eV, where the mean ε₁ rises through zero and ε₂, with the free electrons' part, is 0.63.", "Up to 8 eV, the mean ε₂ of the transitions between bands has a local peak of 88 at 0.6 eV. It is already over 1 at 0.3 eV, the lowest energy that is looked at, so no onset is given. A clear window, in which it stays under 1 just above the plasmon, is looked for only where the plasmon lies under 5 eV.", "The absorption of a small sphere of it in water has no strong, clear peak between 0.5 and 5 eV, but rises to 90 μm² per μm³ by 5 eV. The sphere's plasmon needs ε₁ near −3.5 and a small ε₂.", "From 1.50 eV to 1.84 eV, ε₁ is negative for one polarisation and positive for another, and that is the widest of several such stretches. But to count as hyperbolic it has to be larger in size than ε₂ in both, and no such range is 0.05 eV wide. Within that stretch it comes nearest at 1.68 eV, where ε is −8.7 + 28i across c and 3.7 + 37i along c."]}, "run_times": {"this_property": ["r²SCAN single point with independent-particle optics (7 atoms, 400 k-points, 103 bands, k·p interpolation between the k-points): 56 s on 4 vCPUs (AMD EPYC)."]}}